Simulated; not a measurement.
{"formula": "LaAuO2", "space_group": "Immm", "property": "lattice thermal conductivity", "of": {"temperature_K": 300}, "method": {"name": "the phonons' Boltzmann equation with three-phonon, four-phonon and isotope scattering, and wave-like tunnelling between branches, on forces from r²SCAN", "program": "The DFT code, phono3py 4.13 and FourPhonon 1.3, with our own scripts for the force constants", "known_error": "In our test of r²SCAN near 300 K on 44 crystals that are bonded in three dimensions, it lay typically 13% above single crystals' measured values and 50% above polycrystals', and one in ten was off by a factor of 2."}, "notes": ["The crystal is taken as perfectly ordered, and any mixing of its elements on one kind of site, as in a solid solution, would usually lower the conductivity, and greatly if their masses differ widely.", "The conductivity is a mean over directions, for the perfect lattice as it is at 0 K, whether or not that survives to this temperature.", "The force constants were fitted to the forces in 140 randomly displaced supercells, with Born charges found by perturbation theory with r²SCAN.", "The strongest bonds set the cubic forces' share, which says little of a loosely held atom.", "The carriers' medians are weighted by the heat that each mode carries, and that of the free path needn't be the product of the other two. These medians follow whichever modes still carry the heat, so more scattering can raise them.", "Branches are counted from the lowest at each wavevector.", "The phonons' mesh has 1,350 wavevectors, and a listed mode's share of the heat is that of all its equivalent wavevectors together. The modes nearest Γ also stand for the longer waves that the mesh misses, so their shares, and those of the lowest frequencies, depend on the mesh.", "Tunnelling between branches is in the conductivity, and is left out of the shares of the heat and of the medians.", "Wavevectors q are in the reciprocal axes of the conventional cell.", "The values leave out spin–orbit coupling.", "The remaining notes are on the crystal's structure and ground state.", "In our tests on compounds of Rh, Ir, Pd, Pt or Au with oxygen or a halogen, the gap in r²SCAN was typically 30 to 50% narrower than HSE06's, which may itself be too wide.", "With spin–orbit coupling a gap in r²SCAN is usually too narrow, so it needn't be nearer the real one than the gap without."], "caution": "The crystal's structure or ground state is in some doubt; see the notes after the results.", "structure": {"cell": {"a": 3.843, "b": 6.301, "c": 12.372}, "sites": [["La", "4i", 0, 0, 0.3016], ["Au", "4g", 0, 0.247, 0], ["O", "8l", 0, 0.2596, 0.1627]], "relaxed_in": "r²SCAN", "starting_structure": "a calculated one from the Alexandria database"}, "values": {"conductivity_W_per_m_K": 9.7, "conductivity_by_axis_W_per_m_K": {"a": 8.3, "b": 7.2, "c": 14}, "isotopically_pure_conductivity_W_per_m_K": 9.7, "conductivity_in_100_nm_grains_W_per_m_K": 5.2, "conductivity_by_axis_within_one_100_nm_grain_W_per_m_K": {"a": 4.4, "b": 4.2, "c": 7.1}, "frequency_below_which_heat_is_carried_in_100_nm_grains_cm-1": {"50%": 62, "90%": 190}, "percent_of_heat_by_the_lowest_three_branches_in_100_nm_grains": 52, "lattice_thermal_diffusivity_mm2_per_s": 5.1, "isochoric_heat_capacity_MJ_per_m3_K": 1.89, "heat_carriers": {"median_free_path_nm": 85, "median_speed_km_per_s": 1.9, "median_lifetime_ps": 36, "percent_of_heat_capacity_that_carries_half_the_heat": 1.2}, "frequency_below_which_heat_is_carried_cm-1": {"50%": 41, "90%": 129}, "percent_of_heat_by_frequency_cm-1": {"0 to 50": 59, "50 to 100": 26, "100 to 150": 7, "150 to 200": 3, "200 to 250": 0, "250 to 300": 1, "over 300": 4}, "percent_of_heat_by_branch": {"1": 25, "2": 23, "3": 24, "4": 5, "5": 3, "6": 3, "7 to 24": 18}, "modes_that_carry_the_most_heat": [{"branch": 3, "at": "q = (0, 0, 1/5)", "equivalent_wavevectors": 2, "frequency_cm-1": 29, "speed_km_per_s": 5.4, "lifetime_ps": 170, "percent_of_heat": 3.6}, {"branch": 3, "at": "q = (1/15, 0, 1/5)", "equivalent_wavevectors": 4, "frequency_cm-1": 34, "speed_km_per_s": 4.6, "lifetime_ps": 95, "percent_of_heat": 2.8}, {"branch": 3, "at": "q = (0, 1/9, 1/5)", "equivalent_wavevectors": 4, "frequency_cm-1": 32, "speed_km_per_s": 4.7, "lifetime_ps": 78, "percent_of_heat": 2.4}, {"branch": 3, "at": "q = (1/15, 1/9, 1/5)", "equivalent_wavevectors": 8, "frequency_cm-1": 37, "speed_km_per_s": 4.0, "lifetime_ps": 53, "percent_of_heat": 2.1}, {"branch": 3, "at": "q = (1/15, 0, 0)", "equivalent_wavevectors": 2, "frequency_cm-1": 22, "speed_km_per_s": 3.6, "lifetime_ps": 170, "percent_of_heat": 1.8}, {"branch": 2, "at": "q = (1/15, 0, 0)", "equivalent_wavevectors": 2, "frequency_cm-1": 12, "speed_km_per_s": 2.0, "lifetime_ps": 520, "percent_of_heat": 1.7}, {"branch": 3, "at": "q = (1/15, 1/9, 2/5)", "equivalent_wavevectors": 8, "frequency_cm-1": 60, "speed_km_per_s": 4.5, "lifetime_ps": 37, "percent_of_heat": 1.5}, {"branch": 2, "at": "q = (0, 1/9, 0)", "equivalent_wavevectors": 2, "frequency_cm-1": 11, "speed_km_per_s": 1.9, "lifetime_ps": 520, "percent_of_heat": 1.5}], "heat_capacity_weighted_anharmonic_linewidth_percent_of_frequency": 1.8, "cubic_forces_at_classical_thermal_displacements_percent_of_harmonic": 18, "four_phonon_percent_of_heat_carrying_phonons_scattering": 9, "tunnelling_percent_of_conductivity": 2}, "ground_state": {"method": "r²SCAN", "program": "dft", "energy_above_hull_meV_per_atom": 76, "magnetic_order": "none"}, "notes_on_the_results": {"notes": ["The conductivity would be 13% higher without four-phonon scattering, and 1% lower in the relaxation-time approximation.", "Our own correction for the longest sound waves, which phono3py's mesh samples poorly, gives 11% of the conductivity.", "The grains' walls are taken to scatter every phonon. The conductivity in grains includes 0.19 W/(m K) of tunnelling, which was calculated again with the walls' scattering added to the modes' widths. The values by axis within one grain include tunnelling.", "By the fitted force constants, the lowest optical mode at Γ is 68 cm⁻¹, moving the atoms mostly along a, with 99% of its kinetic energy on Au; and the lowest mode of the waves that double the cell, at the zone-boundary point q = (0, 0, 1), is 35 cm⁻¹, moving the atoms mostly along a, with 80% of its kinetic energy on La and 20% on O. Under 40 cm⁻¹ the fit can be off by tens of cm⁻¹, and can hide a weak instability. A mode can be low because its atoms are heavy, so these shares needn't show which atom is held most loosely.", "A separate calculation of its harmonic spectrum, by frozen waves, found no imaginary mode at its own wavevectors.", "The remaining notes are on the crystal's structure and ground state.", "Another structure of this formula, one from the Materials Project in space group P6_3/mmc, lies 14 meV per atom below the crystal."]}, "run_times": {"this_property": ["Drawing of randomly displaced supercells: 1 s on 4 vCPUs (AMD EPYC).", "r²SCAN single point, 68 runs: from 17 s (24 atoms, 12 k-points) to 34 s (40 atoms, 9 k-points) on 4 vCPUs (AMD EPYC), summing to 29 min.", "r²SCAN single point, 76 runs: from 9 s (32 atoms, 18 k-points) to 31 s (40 atoms, 32 k-points) on 16 vCPUs, summing to 18 min.", "r²SCAN DFPT permittivity and Born charges with their ground state (8 atoms, 120 k-points, 360-point k-mesh for the density and further k-points of its own for the field's response): 79 s on 16 vCPUs (AMD EPYC).", "phono3py and FourPhonon, phonon Boltzmann transport with three-phonon scattering and randomly sampled four-phonon processes, after a fit of force constants to given forces (8 atoms, 1,350 three-phonon q-points): 2.8 min on 16 vCPUs (Intel Xeon).", "Together these used 7.8 vCPU-hours."]}}